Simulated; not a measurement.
{"material": "amorphous SiO₂/largely crystalline HfO₂ with an oxide layer of 75% Ta and 25% Be", "family": "dipole layers between amorphous silica and largely crystalline hafnia", "design": {"dopant": "Ta", "codopant": "Be", "share": 25}, "added_cations_1e14_per_cm2": {"Be": 1.81, "Ta": 5.44}, "method": "Learned potentials made this structure. NEP89 quenched the two films, and PET-MAD relaxed them, and then, with every mass set to 25 u, melted the middle of the stack at 5000 K, held it at 3200 K for 4.5 ps, cooled it to 1400 K in 9 ps and then to 100 K, and relaxed it. r²SCAN at 500 eV (PAW, Γ point, dipole correction) then relaxed it for up to 12 steps, towards 0.12 eV/Å. Atoms tagged 0 stayed where the potentials put them, and those tagged 2 moved as one body. The undoped stacks' and crystalline oxides' values were calculated beforehand in the DFT code, with the same PAW files. A threshold shift is the vacuum step of a blank, which is the same stack with a layer of HfO₂, less this stack's.", "check_against_measurements": "This method missed its check: for six elements, differences between mean shifts were 0.32 V off, where 0.25 was allowed and predicting no change gives 0.44. That supports a large change's direction, and not its size. The other quantities are unchecked. No measured shift was compared for Be.", "limits": "There is no silicon channel, gate metal or fixed charge, and the layer was put at the interface by hand. The potentials have no explicit long-range electrostatics. PET-MAD's energies favour large dipoles more than r²SCAN's do, so it probably exaggerates differences between layers. The slab's free faces can set its gap. The melt's height is fixed by an assumed volume for each oxide, which the added thickness mostly repeats.", "note": "This is one small glass. Its step scatters from glass to glass by 0.6 to 1.2 V, depending on the layer, so only the mean of many is a prediction. A state's shares are as the DFT code divides it among the atoms, and another division would give other shares.", "zero_of_the_shifts": "The blank only adds HfO₂ to HfO₂, which should shift nothing, yet its vacuum step lies 0.26 ± 0.05 V from that of the stack with no layer, for an unknown cause. So the zero of these shifts is unsure by about that much, and those from the blank were mostly more negative than the measured ones. This layer's mean shift is negative from the blank and positive from the stack with no layer, so the calculation doesn't show which way it moves a threshold.", "threshold_shift_of_all_cells_V": {"mean": -0.051, "standard_error": 0.069, "cells": 128, "mean_from_the_stack_with_no_layer": 0.214}, "r2SCAN": {"vacuum_step_hafnia_less_silica_eV": -2.049, "slab_gap_eV": 3.06, "highest_filled_state_shares": {"O": 0.92, "Si": 0.04, "Hf": 0.0, "Ta": 0.0, "Be": 0.04}, "lowest_empty_state_shares": {"O": 0.37, "Si": 0.0, "Hf": 0.1, "Ta": 0.53, "Be": 0.0}, "threshold_shift_V": 0.548, "largest_force_left_eV_per_angstrom": 0.111, "dopants": {"Be": {"effective_coordination_number": 2.95, "oxygen_bond_angstrom": 1.523, "share_of_its_oxygens_on_Si": 0.67, "share_of_its_oxygens_on_Hf": 0.5}, "Ta": {"effective_coordination_number": 4.77, "oxygen_bond_angstrom": 1.92, "share_of_its_oxygens_on_Si": 0.2, "share_of_its_oxygens_on_Hf": 0.64}}, "Si_O_Si_bridges": 44, "oxygens_on_one_Si": 9, "O_O_bonds": 0}, "structure_from_the_learned_potentials": {"cell_angstrom": [10.5, 10.5, 29.0], "elements": "O Si O O O O Si O O O Si O O O Si O O Si O Si O Si O O O Si O Si Si O Si Si O O O O Si O O O O O Si O O O O O Si Si Si Si O O O O O O O O Si O O Si Si Si O O Si O Si O O Hf O Hf Hf Hf Hf O Hf O Hf Hf O O Hf O Hf O Hf O Hf O O Hf O O O Hf O Hf O O O O O O O O O O Hf O O O O O O O O O O O Hf Hf Hf O Hf O O Hf O O O O Hf O Hf O Hf O O O O Ta Ta O O Ta Be Be O Ta O O O O O O O Ta O Ta O O O O O", "tags": "0101000010011010010001010111010000100011110111101101010110111110100100111122112212211212121122221111122122211221212221111222122111121211122221211111111111111111111111111", "positions_angstrom": [[2.121, 7.28, 5.056], [6.676, 8.997, 9.678], [10.264, 1.556, 7.791], [5.91, 2.844, 12.77], [2.691, 8.242, 7.546], [8.355, 8.876, 6.611], [4.831, 10.38, 5.94], [0.05, 10.174, 5.83], [7.256, 1.523, 10.946], [6.27, 8.581, 8.179], [0.687, 0.964, 6.568], [3.082, 9.011, 11.297], [1.455, 2.48, 9.653], [10.127, 7.461, 5.427], [1.74, 8.084, 11.314], [0.096, 8.623, 7.843], [5.405, 4.219, 6.206], [4.728, 4.873, 9.84], [1.073, 3.748, 7.396], [0.381, 2.865, 8.55], [3.674, 9.359, 5.362], [9.533, 4.325, 10.618], [3.021, 3.514, 5.533], [6.95, 7.661, 10.622], [0.8, 4.905, 5.072], [6.869, 3.027, 11.44], [7.006, 5.995, 12.446], [4.892, 1.664, 13.316], [0.868, 6.426, 5.64], [3.282, 4.138, 9.845], [1.425, 3.586, 5.821], [3.498, 0.993, 8.162], [4.831, 1.484, 5.466], [4.603, 10.494, 7.532], [8.007, 9.901, 9.752], [6.742, 6.724, 6.449], [9.913, 8.779, 6.381], [4.023, 2.496, 7.765], [3.337, 0.619, 9.704], [2.953, 4.368, 12.176], [9.95, 1.096, 10.638], [8.85, 5.789, 10.334], [6.857, 8.356, 6.693], [4.607, 6.253, 10.783], [1.972, 6.87, 12.374], [9.587, 3.619, 9.167], [5.956, 3.922, 10.41], [1.055, 6.288, 7.259], [2.666, 5.592, 13.113], [8.046, 6.697, 11.36], [1.317, 7.613, 8.149], [9.63, 8.918, 12.718], [0.813, 2.128, 5.418], [0.582, 9.037, 11.975], [2.126, 0.716, 7.31], [4.288, 0.802, 12.09], [1.791, 2.191, 11.886], [6.137, 9.443, 5.697], [8.382, 3.678, 11.619], [1.437, 7.537, 9.789], [4.022, 10.279, 10.903], [0.577, 4.434, 11.112], [4.179, 6.116, 13.577], [5.452, 5.758, 6.819], [8.515, 0.482, 10.891], [3.242, 7.932, 6.028], [4.287, 6.706, 6.213], [5.408, 9.654, 10.387], [4.372, 2.923, 6.222], [5.309, 5.519, 8.426], [2.087, 3.563, 11.018], [9.106, 7.487, 12.216], [4.507, 2.079, 19.788], [2.336, 8.416, 16.58], [2.722, 3.465, 21.923], [4.472, 4.88, 22.409], [7.932, 6.002, 18.289], [9.792, 3.366, 19.774], [4.472, 10.127, 22.422], [6.227, 5.992, 22.128], [6.263, 8.578, 19.839], [9.721, 3.462, 21.927], [0.972, 4.877, 22.409], [2.649, 8.583, 19.848], [1.239, 6.721, 16.448], [2.722, 0.74, 22.126], [1.173, 5.663, 18.284], [4.471, 8.753, 23.894], [9.78, 8.667, 19.822], [7.968, 3.504, 23.881], [4.35, 0.559, 18.286], [2.823, 9.692, 18.136], [9.723, 2.211, 23.511], [2.721, 8.713, 21.939], [4.469, 3.508, 23.879], [0.973, 10.125, 22.422], [7.974, 2.978, 15.439], [7.98, 9.929, 20.326], [9.318, 9.746, 18.184], [2.671, 2.896, 15.835], [6.548, 2.213, 17.867], [7.974, 4.877, 22.412], [0.972, 6.311, 23.939], [7.875, 4.658, 20.153], [4.473, 1.068, 23.939], [6.219, 3.467, 21.925], [6.22, 8.715, 21.939], [0.931, 2.19, 19.744], [2.997, 4.704, 18.541], [0.973, 1.067, 23.94], [0.975, 3.506, 23.879], [9.002, 7.354, 17.146], [2.723, 7.458, 23.518], [8.091, 7.454, 19.764], [7.978, 6.311, 23.942], [9.722, 0.734, 22.131], [6.224, 0.74, 22.128], [3.077, 7.141, 18.186], [8.714, 0.421, 16.108], [4.691, 3.839, 15.98], [1.001, 9.742, 20.347], [9.724, 5.99, 22.124], [9.72, 8.711, 21.937], [4.472, 6.312, 23.938], [6.269, 3.235, 19.852], [7.971, 10.125, 22.424], [6.223, 2.215, 23.509], [6.015, 7.112, 18.341], [2.658, 3.085, 19.762], [0.818, 7.415, 19.348], [4.441, 7.282, 20.294], [2.723, 2.216, 23.508], [4.38, 9.825, 20.191], [2.721, 5.992, 22.123], [9.417, 2.268, 17.912], [9.732, 4.956, 18.391], [7.957, 0.694, 18.602], [7.973, 1.066, 23.944], [9.724, 7.458, 23.518], [0.973, 8.753, 23.894], [6.224, 7.46, 23.52], [4.634, 4.655, 20.364], [7.968, 8.752, 23.895], [1.02, 4.662, 20.225], [4.831, 0.156, 16.426], [5.361, 6.897, 12.392], [4.517, 5.985, 18.925], [5.968, 4.606, 18.328], [8.645, 10.127, 12.298], [9.511, 2.069, 16.063], [1.317, 5.411, 15.688], [0.854, 1.573, 10.888], [3.846, 8.511, 15.362], [9.231, 8.948, 16.189], [0.743, 2.059, 15.41], [5.544, 8.531, 13.244], [6.26, 10.099, 18.499], [7.338, 5.289, 16.452], [3.036, 2.067, 17.631], [8.022, 2.092, 20.049], [7.126, 8.912, 15.764], [5.527, 9.515, 15.058], [1.927, 5.01, 14.41], [6.428, 3.683, 16.504], [5.874, 0.604, 14.095], [3.696, 2.114, 14.309], [0.605, 9.309, 16.287], [1.296, 4.26, 16.703], [9.569, 8.775, 14.324]]}, "structure_after_r2SCAN": {"cell_angstrom": [10.5, 10.5, 29.0], "elements": "O Si O O O O Si O O O Si O O O Si O O Si O Si O Si O O O Si O Si Si O Si Si O O O O Si O O O O O Si O O O O O Si Si Si Si O O O O O O O O Si O O Si Si Si O O Si O Si O O Hf O Hf Hf Hf Hf O Hf O Hf Hf O O Hf O Hf O Hf O Hf O O Hf O O O Hf O Hf O O O O O O O O O O Hf O O O O O O O O O O O Hf Hf Hf O Hf O O Hf O O O O Hf O Hf O Hf O O O O Ta Ta O O Ta Be Be O Ta O O O O O O O Ta O Ta O O O O O", "tags": "0101000010011010010001010111010000100011110111101101010110111110100100111122112212211212121122221111122122211221212221111222122111121211122221211111111111111111111111111", "positions_angstrom": [[2.121, 7.28, 5.056], [6.77, 9.086, 9.623], [10.264, 1.556, 7.791], [6.035, 3.038, 12.667], [2.691, 8.242, 7.546], [8.355, 8.876, 6.611], [4.831, 10.38, 5.94], [0.05, 10.174, 5.83], [7.382, 1.66, 10.889], [6.27, 8.581, 8.179], [0.687, 0.964, 6.568], [3.228, 9.029, 11.364], [1.513, 2.538, 9.622], [10.127, 7.461, 5.427], [1.85, 8.131, 11.293], [0.096, 8.623, 7.843], [5.405, 4.219, 6.206], [4.821, 4.952, 9.869], [1.073, 3.748, 7.396], [0.381, 2.865, 8.55], [3.674, 9.359, 5.362], [9.665, 4.435, 10.611], [3.021, 3.514, 5.533], [7.18, 7.803, 10.601], [0.8, 4.905, 5.072], [7.016, 3.169, 11.37], [7.097, 6.143, 12.385], [5.087, 1.842, 13.242], [0.868, 6.426, 5.64], [3.4, 4.166, 9.921], [1.425, 3.586, 5.821], [3.498, 0.993, 8.162], [4.831, 1.484, 5.466], [4.603, 10.494, 7.532], [8.035, 10.075, 9.604], [6.742, 6.724, 6.449], [9.913, 8.779, 6.381], [4.023, 2.496, 7.765], [3.402, 0.614, 9.719], [3.032, 4.453, 12.247], [10.051, 1.174, 10.607], [9.064, 5.94, 10.364], [6.857, 8.356, 6.693], [4.729, 6.36, 10.746], [2.038, 6.943, 12.395], [9.634, 3.686, 9.183], [6.114, 4.039, 10.334], [1.055, 6.288, 7.259], [2.936, 5.769, 13.085], [8.236, 6.821, 11.396], [1.317, 7.613, 8.149], [9.777, 9.061, 12.664], [0.813, 2.128, 5.418], [0.686, 9.126, 11.845], [2.126, 0.716, 7.31], [4.425, 0.885, 12.1], [1.909, 2.25, 11.868], [6.137, 9.443, 5.697], [8.511, 3.819, 11.616], [1.523, 7.56, 9.788], [4.122, 10.335, 10.935], [0.706, 4.508, 11.098], [4.403, 6.437, 13.418], [5.452, 5.758, 6.819], [8.602, 0.579, 10.792], [3.242, 7.932, 6.028], [4.287, 6.706, 6.213], [5.502, 9.623, 10.463], [4.372, 2.923, 6.222], [5.309, 5.519, 8.426], [2.196, 3.641, 11.044], [9.231, 7.572, 12.371], [4.991, 2.665, 19.714], [2.771, 8.93, 16.532], [3.19, 4.068, 21.854], [4.94, 5.482, 22.34], [8.39, 6.598, 18.246], [10.269, 3.917, 19.712], [4.94, 10.729, 22.353], [6.694, 6.594, 22.06], [6.729, 9.174, 19.774], [10.189, 4.064, 21.858], [1.44, 5.479, 22.34], [3.104, 9.185, 19.779], [1.76, 7.181, 16.371], [3.19, 1.342, 22.057], [1.592, 6.22, 18.246], [4.939, 9.355, 23.825], [10.241, 9.267, 19.745], [8.436, 4.106, 23.813], [4.783, 1.113, 18.187], [3.238, 10.271, 18.06], [10.191, 2.813, 23.442], [3.189, 9.316, 21.87], [4.937, 4.11, 23.811], [1.441, 10.728, 22.353], [8.492, 3.574, 15.419], [8.459, 10.54, 20.263], [9.767, 10.333, 18.106], [3.104, 3.419, 15.721], [7.041, 2.811, 17.791], [8.442, 5.48, 22.343], [1.44, 6.914, 23.871], [8.279, 5.276, 20.092], [4.941, 1.671, 23.87], [6.687, 4.069, 21.856], [6.688, 9.317, 21.87], [1.432, 2.805, 19.697], [3.46, 5.302, 18.406], [1.441, 1.67, 23.872], [1.443, 4.108, 23.811], [9.514, 7.922, 17.144], [3.19, 8.061, 23.449], [8.543, 8.066, 19.716], [8.446, 6.914, 23.874], [10.19, 1.337, 22.062], [6.692, 1.342, 22.06], [3.535, 7.748, 18.164], [9.238, 1.001, 15.994], [5.19, 4.294, 15.811], [1.46, 10.334, 20.282], [10.192, 6.592, 22.056], [10.188, 9.313, 21.868], [4.94, 6.915, 23.869], [6.727, 3.829, 19.772], [8.439, 10.727, 22.355], [6.691, 2.818, 23.44], [6.476, 7.704, 18.293], [3.171, 3.693, 19.656], [1.265, 8.026, 19.245], [4.916, 7.875, 20.254], [3.191, 2.818, 23.439], [4.822, 10.423, 20.112], [3.189, 6.594, 22.055], [9.909, 2.794, 17.881], [10.155, 5.538, 18.405], [8.421, 1.292, 18.547], [8.441, 1.668, 23.875], [10.192, 8.06, 23.449], [1.44, 9.355, 23.825], [6.692, 8.063, 23.451], [5.05, 5.239, 20.292], [8.436, 9.354, 23.827], [1.512, 5.264, 20.161], [5.277, 0.548, 16.374], [5.578, 7.234, 12.237], [4.969, 6.583, 18.87], [6.357, 5.172, 18.237], [8.699, 10.142, 12.142], [10.039, 2.653, 16.019], [1.739, 5.813, 15.733], [0.958, 1.658, 10.858], [4.274, 8.881, 15.333], [9.679, 9.495, 16.123], [1.246, 2.546, 15.327], [5.944, 8.73, 13.294], [6.723, 10.709, 18.464], [7.78, 5.898, 16.414], [3.523, 2.653, 17.572], [8.487, 2.701, 19.995], [7.603, 9.408, 15.764], [5.96, 9.849, 15.029], [2.465, 5.243, 14.553], [6.91, 4.262, 16.418], [6.182, 0.86, 13.959], [3.992, 2.363, 14.304], [1.055, 9.813, 16.138], [1.558, 4.704, 16.768], [9.904, 9.156, 14.26]]}, "run_times": ["melt and quench of 2 cells with the learned potential PET-MAD, 64 runs (169 atoms): 2,091 to 5,476 s each on 4 vCPUs (AMD EPYC, Intel Xeon).", "r²SCAN relaxation, 128 runs (169 atoms): 141 to 1,250 s each on 16 vCPUs (AMD EPYC, Intel Xeon).", "HSE06 single point, 4 runs (169 atoms): 439 to 1,078 s each on 16 vCPUs (AMD EPYC, Intel Xeon)."]}